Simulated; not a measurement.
{"formula": "Ca11Al14O32", "space_group": "C2", "property": "point defect", "of": {"defect": "Al vacancy", "site": ["Al", "2a", 0, 0.7359, 0]}, "method": {"name": "r²SCAN supercell at one k-point, searched from several starting structures in PBEsol, corrected for its size, and set against HSE06's band edges", "program": "VASP 6.6.1, with our DFT code for the band edges and the permittivity, and pydefect 0.10.1 for the correction", "known_error": "This sort of defect wasn't checked systematically, but donors' levels deeper than 0.1 eV were 0.4 eV from measured ones on average, and anion vacancies' 0.6 eV, and localised holes were up to 0.8 eV too deep; formation energies were 0.5 eV off for Schottky and Frenkel pairs, nearly all in halides, and a like calculation of neutral oxygen vacancies was 0.8 eV off."}, "notes": ["The remaining notes are on the crystal's structure and ground state.", "The gap in r²SCAN is typically 20 to 30% too narrow, by our tests."], "caution": "Some of these results are doubtful; see the notes after them.", "values": {"host_band_gap_eV": 4.9, "stable_charges": [1, 0, -1, -2, -3], "further_charges_may_be_stable": true, "transition_levels": [{"charges": "+1/0", "above_valence_band_eV": 1.07, "below_conduction_band_eV": 3.82}, {"charges": "0/-1", "above_valence_band_eV": 1.8, "below_conduction_band_eV": 3.09}, {"charges": "-1/-2", "above_valence_band_eV": null, "below_conduction_band_eV": null}, {"charges": "-2/-3", "above_valence_band_eV": 3.84, "below_conduction_band_eV": 1.06, "kind": "hole localised at the defect"}], "formation_energy_with_fermi_level_at_valence_band_top_eV": {"+3": 5.75, "+1": 5.59, "0": 6.67, "-1": 8.47, "-2": 10.76, "-3": 14.59}, "formation_energy_with_fermi_level_in_mid_gap_eV": 5.86, "growth_for_these_energies": {"favours_the_defect": "most", "chemical_potentials_from_elements_at_0_K_eV": {"Al": -6.75}, "in_equilibrium_with": ["the phases into which the crystal would decompose, in its place", "O₂ gas at 1000 K and 1 bar", "solid Ca₅Al₆O₁₄ from the Materials Project", "solid CaAl₂O₄ from the Materials Project"]}, "opposite_growth": {"chemical_potentials_from_elements_at_0_K_eV": {"Al": -0.07}, "in_equilibrium_with": ["the phases into which the crystal would decompose, in its place", "solid Ca₅Al₆O₁₄ from the Materials Project", "solid CaAl₂O₄ from the Materials Project", "solid CaAl₂ from the Materials Project"], "adds_to_formation_energy_eV": 6.67}, "unpaired_electrons": {"+1": 0, "0": 1, "-1": 0, "-2": 1, "-3": 0}, "capture_of_a_carrier": {"charge_before": 0, "captures": "electron", "zero_phonon_line_eV": 3.09, "relaxation_energy_eV": 0.99, "mean_phonon_energy_meV": 66, "huang_rhys_factor": 14.9, "classical_barrier_to_nonradiative_capture_eV": 1.12, "emission_peak_if_radiative_eV": 2.1, "emission_width_at_300_K_eV": 0.65}}, "structure": {"cell": {"a": 16.972, "b": 11.986, "c": 11.945, "beta": 134.74}, "sites": [["Ca", "2a", 0, 0, 0], ["Ca", "2a", 0, 0.4742, 0], ["Ca", "2b", 0, 0.7275, 0.5], ["Ca", "4c", 0.1124, 0.8637, 0.8609], ["Ca", "4c", 0.1338, 0.3558, 0.3882], ["Ca", "4c", 0.2477, 0.1111, 0.6321], ["Ca", "4c", 0.2499, 0.6098, 0.8871], ["Al", "2a", 0, 0.7359, 0], ["Al", "2b", 0, 0.9886, 0.5], ["Al", "4c", 0.017, 0.5936, 0.2498], ["Al", "4c", 0.0176, 0.1269, 0.2868], ["Al", "4c", 0.1255, 0.3592, 0.8735], ["Al", "4c", 0.2263, 0.8772, 0.2124], ["Al", "4c", 0.2325, 0.8434, 0.7496], ["Al", "4c", 0.2492, 0.6098, 0.6251], ["O", "4c", 0.0325, 0.2602, 0.7382], ["O", "4c", 0.0434, 0.4652, 0.8492], ["O", "4c", 0.0556, 0.6449, 0.1548], ["O", "4c", 0.0622, 0.0582, 0.4525], ["O", "4c", 0.0644, 0.6787, 0.748], ["O", "4c", 0.0683, 0.0458, 0.8844], ["O", "4c", 0.0948, 0.8274, 0.034], ["O", "4c", 0.1008, 0.8968, 0.6555], ["O", "4c", 0.1475, 0.5534, 0.436], ["O", "4c", 0.1497, 0.1633, 0.3613], ["O", "4c", 0.1805, 0.4235, 0.2456], ["O", "4c", 0.1918, 0.0145, 0.2232], ["O", "4c", 0.1926, 0.7106, 0.6571], ["O", "4c", 0.2148, 0.4128, 0.8607], ["O", "4c", 0.2174, 0.3052, 0.0659], ["O", "4c", 0.2189, 0.2957, 0.6302]], "relaxed_in": "r²SCAN", "starting_structure": "a calculated one from the Materials Project"}, "ground_state": {"method": "r²SCAN", "program": "our DFT code", "energy_above_hull_meV_per_atom": 14, "magnetic_order": "none"}, "notes_on_the_results": {"notes": ["Charges from +3 to −3 were calculated, in a supercell of 57 atoms whose images lie 10.4 Å apart. There, at one mean-value k-point, away from Γ, VASP relaxed 51 defect structures with PBEsol, and then, with r²SCAN, the best at each charge that the defect held. A relaxation stops, often at its first step in the second functional, once it is predicted to gain under 4 meV more in the first or 8 meV in the second, and that gain is counted. One that runs out of steps may have up to 50 meV left. The size correction (after Kumagai and Oba) uses a static permittivity of 5.8 to 6.3 by axis. Of two sites it is on the one that is lowest at a charge of −3, by 0.47 eV in PBEsol. Its other charges were started only there, and on another site its levels may differ. Of the eight sites that Al has, only three were calculated.", "Aligned by the mean electrostatic potential, HSE06's valence-band top lies 0.75 eV below r²SCAN's, and its conduction-band bottom 0.33 eV above r²SCAN's, whose gap is 3.82 eV with the supercell's settings. Unless it is said below, a deep level stays put while those edges move, so its depth changes by that edge's shift.", "The level (−1/−2) isn't settled, since if the localised hole comes out too deep, it comes out too near the valence band. The crossing (−1/−3) doesn't depend on that, and lies 3.06 eV above the valence-band top. At the level (−2/−3) the hole is localised on a single O (one with 1 Al and 2 Ca neighbours). Its energy is taken from the orbital that it empties, in the distorted cell with that orbital filled, since r²SCAN would spread it out, and moves with the valence-band top from r²SCAN to HSE06.", "At a charge of −3, its 4 nearest O (at first 1.74 Å away) move about 0.2 Å outwards. At a charge of −1, one O atom nearby moves 1.2 Å, and then has 2 Al at 1.75 to 1.78 Å and 1 Ca at 2.40 Å, while 7 other O atoms move 0.6 to 1.2 Å, and two O have formed a bond of 1.48 Å. At a charge of 0, with one unpaired electron and 82% of the atoms' spin on two O, one O atom nearby moves 1.1 Å, and then has 2 Al at 1.76 Å and 1 Ca at 2.44 Å, while 7 other O atoms move 0.6 to 1.1 Å, and two O have formed a bond of 1.48 Å. At a charge of +1, its 4 nearest O (at first 1.74 Å away) move about 0.1 Å inwards, and 4 atoms have between them formed 2 O–O bonds of 1.50 to 1.53 Å. At a charge of −2 the defect has the localised hole. 81% of its orbital is on one O. The O's bond to Al, of 1.70 Å, lengthens by 0.07 Å, and its 2 bonds to Ca, of 2.19 to 2.26 Å, lengthen by between 0.13 and 0.17 Å.", "At a charge of +3 it or the atoms near it can rearrange, but the best such structure that was found misses being stable by 0.16 eV where it comes nearest: one O atom nearby moves 1.7 Å, into the empty site, and then has 2 O at 1.41 to 1.45 Å, while one other O atom moves 1.4 Å, and 4 atoms have between them formed 3 O–O bonds of 1.41 to 1.47 Å.", "These energies put the crystal 14 meV per atom above its competing phases of other formulas, which is within the functional's error, so it is taken as level with them, which narrows the chemical potentials' range or fixes them.", "At a charge of 0 the defect can capture an electron from the conduction-band bottom, which frees 3.09 eV. The atoms then move, by 2.4 amu^½ Å in mass-weighted distance, and give 0.99 eV to phonons, so the emission peaks at 2.10 eV. Of that relaxation, 0.44 eV is the correction for the cell's size, mostly for the ions' polarisation beyond it. The motion and its forces are only those within the cell. By the forces that set off that motion, the phonons' mean energy is 66 meV, and so the Huang–Rhys factor is 15. That makes the band 0.60 eV wide at half its height in the cold, and 0.65 eV at 300 K. The two states' parabolas cross 1.1 eV up, which is the classical barrier to capture without light. Any error in HSE06's gap passes into these energies. Stiff modes rule the phonons' mean energy, so the Huang–Rhys factor is a lower bound. In our tests in GaN, this method's emission peaks were 0.15 to 0.9 eV too low.", "It didn't settle on every site, so a lower one may have been missed. At a charge of −1 or above, the vacancy's holes can bond the anions around it in many ways. So further starting structures brought those anions together, or moved one towards the empty site. The most promising new structures, if any, were also relaxed in r²SCAN, and count where it finds them clearly lower. A still lower one isn't ruled out.", "These further numbers aren't settled. A state at a charge of +2 isn't counted, since this method can't put a further, loosely held hole on the same footing as the trapped first one. If it is counted, then by r²SCAN's own states, at +3, +2, +1, 0, −1, −2 and −3, without the trapped one, (+2/+1) lies 0.17 eV above the valence-band top.", "A separate search, for the crystal's neutral vacancies, which our DFT code relaxed from a learned potential's guesses, found this defect lower, with a formation energy at the valence-band top of 4.62 eV at a charge of 0, though perhaps on another site. So a stable charge or a level may be missing or wrong here. By this method a hole also traps itself in the perfect crystal, by 1.25 eV, so no more than the rest of its depth binds it to the defect.", "These numbers aren't settled, and are only for information. Counted from the valence-band top, the runs put the level (−1/−2) at 2.28 eV.", "O₂ is taken as no richer than at 1000 K and 1 bar, and all else is at 0 K. With the Fermi level less than 0.03 eV below the conduction-band bottom its energy is below zero, so it would form until it had pushed the Fermi level back.", "The size correction reaches 3.7 eV, so the energy at a charge of +3 and −3 is less sure. By this method, the last hole at a charge of +1 is bound hardly more deeply, if at all, than one that traps itself in the perfect crystal, which gains 1.25 eV with its self-interaction avoided. So it may belong or pass to the host, and that charge may not be stable. Only the nearest neighbours are listed, so longer bonds may be left out. HSE06 often makes so wide a gap too narrow, by a few tenths of an eV or, in the widest, by over 2 eV, so levels may lie further from one edge or both than is given, and one just inside the true gap may be missed. The edges' error also passes into the formation energies of charged states, and of those with a shallow or localised carrier."]}, "run_times": {"this_property": ["Our DFT code, r²SCAN single point (57 atoms, 16 k-points): 16 s on 16 vCPUs (AMD EPYC).", "Our DFT code, HSE06 single point (57 atoms, 2×2×2 k-mesh): 3.5 min on 32 vCPUs (AMD EPYC).", "Our DFT code, r²SCAN single point with band energies (57 atoms, 3×3×3 k-mesh, bands at 4 k-points): 28 s on 16 vCPUs (AMD EPYC).", "Our DFT code, r²SCAN DFPT Γ-point phonons, permittivity and Born charges with their ground state (57 atoms, 16 k-points, further k-points of its own for the field's response): 6.4 min on 16 vCPUs (AMD EPYC).", "pydefect, finite-size charge corrections, 65 runs: 2 to 3 s each on 4 vCPUs (AMD EPYC), summing to 2.3 min.", "Its runs, timed or not, include those on the perfect crystal, and any on an element, but not those behind its hull of competing phases."]}}